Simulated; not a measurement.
{"formula": "Mo2As3P", "space_group": "Cm", "property": "band gap", "method": {"name": "HSE06, without phonons or spin–orbit coupling", "program": "dft", "known_error": "In our tests HSE06 closed several narrow gaps, of up to 0.3 eV, and an optical one of 0.75 eV. A zero can also be false where the real crystal has a lower symmetry."}, "values": {"band_gap_eV": 0.0}, "structure": {"cell": {"a": 8.931, "b": 3.292, "c": 7.675, "beta": 119.76}, "sites": [["Mo", "2a", 0, 0, 0], ["Mo", "2a", 0.3173, 0, 0.417], ["As", "2a", 0.0281, 0, 0.6832], ["As", "2a", 0.5628, 0, 0.3165], ["As", "2a", 0.7567, 0, 0.1045], ["P", "2a", 0.3127, 0, 0.7395]], "relaxed_in": "r²SCAN", "starting_structure": "a calculated one from the Materials Project"}, "ground_state": {"method": "r²SCAN", "program": "dft", "energy_above_hull_meV_per_atom": 39, "band_gap_eV": 0.0, "magnetic_order": "none"}, "run_times": {"this_property": ["HSE06 single point with band energies (6 atoms, 180 k-points, bands at 8 k-points): 1.8 min on 16 vCPUs (Intel Xeon)."]}}